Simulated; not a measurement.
{"formula": "Sc2ZnGe2", "space_group": "P4/mbm", "property": "electric field gradients and quadrupole couplings", "method": {"name": "r²SCAN", "program": "dft", "known_error": "In our tests on 74 crystals, 83 quadrupole couplings of various elements lay typically 10% from the measured ones, and within 25% four times in five, though small ones can be far off."}, "notes": ["The gradients are for atoms at rest. Vzz is the tensor's principal value of largest size. A coupling is the size of eQVzz/h, for the isotope's tabulated quadrupole moment Q (Stone, IAEA, INDC(NDS)-0833, 2021)."], "caution": "Some of these results are doubtful; see the notes after them.", "values": {"sites": {"Sc": {"Vzz_1e21_V_per_m2": 1.71, "asymmetry": 0.93, "Vzz_axis": "at right angles to c", "isotope": "45Sc", "quadrupole_coupling_size_MHz": 9.12, "highest_NQR_line_MHz": 1.77}, "Zn": {"Vzz_1e21_V_per_m2": -1.04, "asymmetry": 0.0, "isotope": "67Zn", "quadrupole_coupling_size_MHz": 3.06, "highest_NQR_line_MHz": 0.918}, "Ge": {"Vzz_1e21_V_per_m2": -10.6, "asymmetry": 0.34, "isotope": "73Ge", "quadrupole_coupling_size_MHz": 50.4, "highest_NQR_line_MHz": 8.31}}}, "structure": {"cell": {"a": 6.717, "c": 4.011}, "sites": [["Sc", "4g", 0.1758, 0.6758, 0], ["Zn", "2b", 0, 0, 0.5], ["Ge", "4h", 0.3708, 0.8708, 0.5]], "relaxed_in": "r²SCAN", "starting_structure": "a calculated one, made by putting other elements into a structure from the Materials Project or the Crystallography Open Database and relaxing it with the learned potential PET-OMat"}, "ground_state": {"method": "r²SCAN", "program": "dft", "energy_above_hull_meV_per_atom": 19, "magnetic_order": "none"}, "notes_on_the_results": {"notes": ["At Zn and Ge, a coarser mesh of k-points may change the gradient by up to a quarter, or by 0.04 × 10²¹ V/m² where it is small.", "Where the asymmetry is near 1, Vzz's sign and axis say little."]}, "run_times": {"this_property": ["r²SCAN single point with electric field gradients (10 atoms, 2,016 k-points): 17 s on 16 vCPUs (AMD EPYC).", "r²SCAN single point with electric field gradients (10 atoms, 1,024 k-points): 29 s on 4 vCPUs (AMD EPYC).", "Together these used 6.5 vCPU-minutes."]}}